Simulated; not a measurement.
{"formula": "Ti4Sn(PO4)6", "space_group": "R-3", "property": "refractive index and optical absorption", "method": {"name": "r²SCAN by independent particles, moved to HSE06's gap, without excitons, local fields, phonons or spin–orbit coupling", "program": "dft", "known_error": "In our tests on 54 crystals with direct gaps over 1.2 eV, it missed the refractive index measured below the gap by 3% on average, while Abbe numbers were about a quarter too high, and absorption near the edge was often only half the measured."}, "notes": ["The onsets share the error of HSE06's gap. In our tests on 25 oxides of early transition metals to which it gave 2 to 4 eV, HSE06 missed the measured gap, mostly an edge of absorption, by 0.4 eV on average, and was usually too wide.", "Coordinates of k are in the reciprocal axes of the conventional cell.", "The remaining notes are on the crystal's structure and ground state.", "The gap in r²SCAN is typically 20 to 30% too narrow, by our tests."], "values": {"refractive_index_at_long_wavelengths": 1.89, "electronic_permittivity": 3.57, "refractive_index_at_589_nm": 1.95, "refractive_index_at_589_nm_by_polarisation": {"across c": 1.93, "along c": 1.99}, "birefringence_at_long_wavelengths": 0.046, "birefringence_at_589_nm": 0.056, "abbe_number": 19, "onset_of_direct_absorption_at_1_per_μm_eV": 3.97, "onset_above_band_gap_eV": 0.02, "onset_of_direct_absorption_at_10_per_μm_eV": 4.03, "direct_absorption_at_589_nm_per_μm": 0, "efficiency_of_an_ideal_solar_cell_0.5_μm_thick_by_direct_absorption_percent": 0.0}, "structure": {"cell": {"a": 8.359, "c": 22.544}, "sites": [["Ti", "6c", 0, 0, 0.1492], ["Ti", "6c", 0, 0, 0.3555], ["Sn", "3a", 0, 0, 0], ["P", "18f", 0.0037, 0.2856, 0.7479], ["O", "18f", 0.0102, 0.1855, 0.09], ["O", "18f", 0.0118, 0.8172, 0.194], ["O", "18f", 0.0684, 0.2169, 0.4013], ["O", "18f", 0.0729, 0.2158, 0.697]], "relaxed_in": "r²SCAN", "starting_structure": "a guess, made by putting other elements into another crystal's structure, and relaxing or resizing it with learned potentials"}, "ground_state": {"method": "r²SCAN", "program": "dft", "energy_above_hull_meV_per_atom": 0, "magnetic_order": "none"}, "notes_on_the_results": {"notes": ["Every transition is moved up by 1.05 eV, which makes the least direct gap 3.97 eV, as in HSE06. The band gap in HSE06 is 3.94 eV, and without phonons nothing is absorbed between the two.", "The transition across r²SCAN's least direct gap, at the zone-boundary point k = (0, 0, 1.5), is weak: its Kane energy 2|p|²/m is 0.24 eV, as a mean over polarisations (0.00 across c and 0.72 along c). The first transition at that point whose mean Kane energy is 1 eV or more lies 1.41 eV higher. But absorption is strong just above that gap, so the transition across the least direct gap doesn't describe the edge.", "The polarisations' onsets lie close together: their spread, from where one reaches 1 per μm to where all do, is 0.07 eV.", "Up to 11 eV, the mean ε₂, smoothed, has peaks of 1.4 at 4.1 eV, 5.2 at 5.2 eV, 3.6 at 6.0 eV and 3.4 at 8.5 eV."]}, "run_times": {"this_property": ["HSE06 single point with band energies (35 atoms, 25 k-points, bands at 4 k-points): 58 s on 16 vCPUs (AMD EPYC).", "r²SCAN single point with independent-particle optics, 2 runs (35 atoms, 50 k-points): 22 s (1 k-point for the optics, 74 empty bands) and 2.9 min (120 empty bands) on 16 vCPUs (AMD EPYC).", "Together these used 67 vCPU-minutes."]}}